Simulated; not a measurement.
{"formula": "SrPuO2(SeO3)2", "space_group": "P-1", "property": "magnetic ground state among collinear orders", "method": {"name": "r²SCAN", "program": "dft", "known_error": "On compounds of Ce, Yb and the actinides in our tests, it told rightly whether a magnet has a net moment or is an antiferromagnet in 29 of 41, and gave moments to 30 of 43 that have no magnetic order."}, "notes": ["The moments are spins alone, and a site's is that within a sphere whose radius is about 0.4 of its atom's shortest bond.", "A label such as O2 counts that element's sites, in the structure's order.", "The values with spin–orbit coupling rest on a further run, with no atom moved and the spins started along c. All the others leave it out. A small change in an actinide's spin doesn't show that the coupling matters little.", "A partly filled 5f shell has several states in r²SCAN, and a calculation can end in one that is up to 0.1 eV per atom above the lowest, with another gap and another ranking of the magnetic orders.", "The moments on plutonium are the spins alone, without the orbital moment, which opposes the spin and is usually as large or larger. The real moments on plutonium, and their order, may be quite different, or they may vanish.", "r²SCAN puts the filled 5f levels of plutonium too high and the empty ones too low, so the real gap may be much wider than r²SCAN's, as it was by 1.5 to 2 eV in our tests of three dioxides."], "caution": "Some of these results are doubtful; see the notes after them.", "structure": {"cell": {"a": 5.785, "b": 6.771, "c": 11.297, "alpha": 104.9, "beta": 94.7, "gamma": 108.97}, "sites": [["Sr", "2i", 0.165, 0.2539, 0.444], ["Pu", "2i", 0.3346, 0.7412, 0.8348], ["Se", "2i", 0.2022, 0.1947, 0.8777], ["Se", "2i", 0.2243, 0.692, 0.3429], ["O", "2i", 0.0563, 0.5148, 0.6534], ["O", "2i", 0.077, 0.6694, 0.9065], ["O", "2i", 0.1688, 0.9789, 0.7514], ["O", "2i", 0.1845, 0.8994, 0.4463], ["O", "2i", 0.381, 0.4138, 0.8392], ["O", "2i", 0.4079, 0.187, 0.2401], ["O", "2i", 0.4196, 0.6202, 0.4252], ["O", "2i", 0.4129, 0.136, 0.9665]], "relaxed_in": "r²SCAN", "starting_structure": "a guess, made by putting other elements into another crystal's structure, and relaxing or resizing it with learned potentials"}, "values": {"magnetic_order": "ferromagnetic", "kind_of_order_is_decided_in_this_method": false, "net_moment_μB_per_formula_unit": 2.0, "magnetisation_T": 0.12, "site_moments_μB": {"Pu": 1.64, "O2": -0.11, "O6": -0.1}, "with_spin_orbit": {"sizes_of_spin_moments_μB": {"Pu": 1.52}, "net_spin_moment_μB_per_formula_unit": 1.87}, "without_it_on_the_same_k_points": {"sizes_of_spin_moments_μB": {"Pu": 1.64}, "net_spin_moment_μB_per_formula_unit": 2.0}, "list_of_orders": [{"order": "spins opposed in none of the Pu–Pu pairs at 4.20 Å, none at 5.78 Å and all at 7.56 Å", "energy_meV_per_magnetic_atom": 0.0}, {"order": "parallel spins", "energy_meV_per_magnetic_atom": 0}, {"order": "spins opposed in none of the Pu–Pu pairs at 4.20 Å, all at 5.78 Å and all at 7.56 Å", "energy_meV_per_magnetic_atom": 0.0}, {"order": "spins opposed in none of the Pu–Pu pairs at 4.20 Å, all at 5.78 Å and none at 7.56 Å", "energy_meV_per_magnetic_atom": 0.1}, {"order": "spins opposed in all of the Pu–Pu pairs at 4.20 Å, all at 5.78 Å and none at 7.56 Å", "energy_meV_per_magnetic_atom": 0.2}]}, "ground_state": {"method": "r²SCAN", "program": "dft", "energy_above_hull_meV_per_atom": 32}, "notes_on_the_results": {"notes": ["By their coarse meshes of k-points, the list's energies can be several meV off.", "The lowest orders that were compared lie within 1 meV per magnetic atom of each other, so in this method the crystal would order only below about 10 K, if at all, unless other pairs of spins couple more strongly.", "The magnetic order is undecided, since the lowest states are too close to rank with confidence. One of them has opposed spins and no net moment, and the values are for another.", "This is the lowest state found from 17 collinear starts. The list's distances and energies, per Pu, are from rougher runs with fewer k-points, on the structure relaxed from parallel spins. With the full k-points, and relaxed only where that promised a gain, the best other state lies within 0.1 meV per Pu of it. In the rougher runs, an opposed order at +0.4 meV per Pu has a gap in r²SCAN that is 0.07 eV wider than parallel spins'. The list leaves out further states, from +0.2 up."]}}